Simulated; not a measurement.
{"formula": "Hf9Re4Si", "space_group": "P6_3/mmc", "property": "orbital make-up of the electronic states", "method": {"name": "r²SCAN, with Löwdin's projections of the states", "program": "our DFT code", "known_error": "In our tests on 61 crystals, our DFT code and VASP agreed within 0.05 eV on a centre and 1 point on a share nine times in ten, but another choice of orbitals often changes a share by 10 to 60% of itself, and typically moves a centre by 0.1 eV, or by 0.3 for an early metal's d and 0.7 for a metal's p."}, "notes": ["Our DFT code projects the states on free atoms' orbitals, made orthogonal by Löwdin's method, and our own script averages over energy, so counts and shares are approximate.", "A shell's centre is the mean energy of the middle 80% of its filled states, over all its element's atoms, and its marks are the means around their 10% and 90% points. Its count includes its share of the bonds, so a formally empty shell has one too.", "Energies are from the Fermi level, and states are counted down to −12 eV, or −17 for Hf 5d and Si 3p. A shell may have gaps between its marks, so its centre is a mean and needn't be a level. Weight in a distant band can pull a mark far out, and the centre too.", "Densities of states are of both spins, and are converged to about 5%, except beside narrow peaks and in dips. Those at the Fermi level are averaged over about 0.1 eV, so beside a steep edge they take in its tail.", "The rest of the states lies in shells that aren't named, such as most elements' outer s, or in no orbital, as between the atoms. Most metals' empty p shells aren't projected on, so their neighbours' counts and shares take in part of that weight.", "These states are calculated without spin–orbit coupling, which would split Hf 5d and Re 5d."], "structure": {"cell": {"a": 8.544, "c": 8.629}, "sites": [["Hf", "6h", 0.54, 0.08, 0.25], ["Hf", "12k", 0.1947, 0.3894, 0.0483], ["Re", "2a", 0, 0, 0], ["Re", "6h", 0.8911, 0.7822, 0.25], ["Si", "2c", "1/3", "2/3", 0.25]], "relaxed_in": "r²SCAN", "starting_structure": "a calculated one from the Materials Project"}, "values": {"filled_shells": {"Hf 5d": {"electrons_per_atom": 3.0, "centre_eV": -2.11, "lower_mark_eV": -4.7, "upper_mark_eV": -0.6}, "Re 5d": {"electrons_per_atom": 5.9, "centre_eV": -2.84, "lower_mark_eV": -5.0, "upper_mark_eV": -1.0}, "Si 3p": {"electrons_per_atom": 3.2, "centre_eV": -3.26, "lower_mark_eV": -5.4, "upper_mark_eV": -1.3}}, "states_at_the_fermi_level_per_eV_per_atom": 0.61, "mean_states_per_eV_per_atom_in_ranges_from_the_fermi_level": {"−1.5 to 0 eV": 0.74, "−0.3 to 0 eV": 0.52, "0 to 0.3 eV": 0.82, "0 to 1.5 eV": 0.94}, "shares_at_the_fermi_level_percent": {"Hf 5d": 65, "Re 5d": 20, "Si 3p": 1, "the rest": 14}, "states_at_the_fermi_level_per_eV_per_atom_of_its_element": {"Hf 5d": 0.62, "Re 5d": 0.44, "Si 3p": 0.085}}, "ground_state": {"method": "r²SCAN", "program": "our DFT code", "energy_above_hull_meV_per_atom": 0, "magnetic_order": "none"}, "notes_on_the_results": {"notes": ["Within 1.5 eV of the Fermi level the density of states, per eV and atom and averaged over about 0.1 eV, is highest (1.20) at +1.10 eV. Within 1.5 eV of the Fermi level it is lowest (0.52) at −0.40 eV."]}, "run_times": {"this_property": ["Our DFT code, r²SCAN single point with density of states (28 atoms, 100 k-points, 648-point k-mesh for the density of states): 2.8 min on 16 vCPUs (Intel Xeon)."]}}